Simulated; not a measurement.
{"formula": "Pb2ScTaO6", "space_group": "Fm-3m", "property": "large polarons", "method": {"name": "r²SCAN, by Fröhlich's model and Feynman's solution of it, from the band masses, the Born charges and the vibrations at Γ", "program": "dft", "known_error": "In our tests on six simple semiconductors and halides, the electrons' coupling lay within 20% of the value that follows from measurements in five (listed by Devreese, arXiv:cond-mat/0004497) and was half of it in CuCl (whose measured phonon we took from memory), and holes, edges of d or f bands and compounds of Pb, Bi or Po weren't tested."}, "notes": ["Spin–orbit coupling is left out. Where an edge is made of the levels of Pb or Ta, other than s levels, it can change that carrier's mass severalfold, and the other values change with the mass.", "Masses are in electron masses, at the polar phonons' energy from each band edge, and α is the Fröhlich coupling. The model leaves out short-range forces, which can trap a carrier whatever its α.", "The remaining notes are on the crystal's structure and ground state.", "A real form can lie above another if it is made at high pressure or temperature. DFT can also misrank two forms, as r²SCAN puts rutile above anatase, and hcp Co above bcc.", "In a wide-gap oxide of Ti, V, Nb, Ta, Mo or W, the gap in r²SCAN is typically 0 to 15% below the measured edge of absorption, by our tests.", "With spin–orbit coupling a gap in r²SCAN is usually too narrow, so it needn't be nearer the real one than the gap without."], "caution": "Some of these results are doubtful; see the notes after them.", "values": {"electron_frohlich_coupling": null, "electron_polaron_binding_meV": null, "electron_polaron_mass_m_e": null, "hole_frohlich_coupling": null, "hole_polaron_binding_meV": null, "hole_polaron_mass_m_e": null, "mean_longitudinal_polar_phonon_meV": null}, "structure": {"cell": {"a": 8.132}, "sites": [["Pb", "8c", 0.25, 0.25, 0.25], ["Sc", "4a", 0, 0, 0], ["Ta", "4b", 0.5, 0.5, 0.5], ["O", "24e", 0.2563, 0, 0]], "relaxed_in": "r²SCAN", "starting_structure": "a calculated one from the Materials Project"}, "ground_state": {"method": "r²SCAN", "program": "dft", "energy_above_hull_meV_per_atom": 37, "magnetic_order": "none"}, "notes_on_the_results": {"notes": ["A vibration at Γ is imaginary, at 151i cm⁻¹, so the crystal would distort. That vibration's kinetic energy is 100% O.", "ε∞ is 6.17. What follows is for the undistorted crystal, and leaves out any vibration that stays imaginary with the long wave's own field. By the others, 1/ε∞ − 1/ε₀, as a mean over directions, is 0.193, which is over 1/ε∞, as it can be only in an unstable crystal. The longitudinal polar modes that screen most lie between 11 and 87 meV. One mean stands for them only roughly. Of all this, only ε∞ counts as a value.", "Electrons, at X: the conductivity mass is 0.29, and α uses ⟨√m⟩² = 0.30. Summed over the polar modes, α is 2.02, and with a mean phonon of 43 meV the length √(ħ/2mω) is 17.1 Å. The polaron is bound by 90.2 meV, and its mass is 0.44. None of these numbers for the electrons counts as a value, since the crystal would distort.", "Holes, at X: the conductivity mass is 0.52, and α uses ⟨√m⟩² = 0.56. Summed over the polar modes, α is 2.77, and with a mean phonon of 43 meV the length √(ħ/2mω) is 12.5 Å. The polaron is bound by 125 meV, and its mass is 1.0. With the band's anisotropy, the coupling is taken to add to the polaron's mass as α = 3.08 would in a round band. None of these numbers for the holes counts as a value, since the crystal would distort.", "The remaining notes are on the crystal's structure and ground state.", "Another structure of this formula, one from our own calculations in space group R3, lies 25 meV per atom below the crystal."]}, "run_times": {"this_property": ["r²SCAN DFPT Γ-point phonons, permittivity and Born charges with their ground state (10 atoms, 4×4×4 k-mesh, further k-points of its own for the field's response): 30 s on 4 vCPUs (Intel Xeon 6975P-C).", "r²SCAN single point with band energies (10 atoms, 4×4×4 k-mesh, bands at 56 k-points): 8 s on 4 vCPUs (AMD EPYC).", "Together these used 2.5 vCPU-minutes."]}}